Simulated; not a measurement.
{"formula": "La3RhIr", "space_group": "C2/m", "property": "Bader charges", "method": {"name": "r²SCAN, with Bader's analysis of the density", "program": "our DFT code", "known_error": "In our tests on over 100 crystals, our DFT code's and VASP's mean charges of an element differed by 0.01 e in the median, and by about 0.3 e at most, in perchlorates, where our DFT code's match a calculation with all the electrons."}, "notes": ["Sites are numbered by element in the order of the structure's list, and are given only where an element's atoms differ by 0.05 e or more.", "A Bader charge is not an oxidation state: in a salt it's usually smaller, and in an alloy it also counts how the atoms share the space.", "Our own script averages the atoms' charges, and gives any maximum of the density on a bond between two like atoms of a non-metal or metalloid to those atoms.", "Electrons between the atoms, as in an electride, count as an atom's unless the density has a maximum there.", "The values leave out spin–orbit coupling."], "values": {"mean_charges_e": {"La": 1.21, "Rh": -1.7, "Ir": -1.93}, "charges_of_unlike_sites_e": {"La1": 1.1, "La2": 1.29, "La3": 1.24}, "mean_basin_volumes_Å3": {"La": 27.8, "Rh": 32.4, "Ir": 34.1}}, "structure": {"cell": {"a": 14.938, "b": 4.294, "c": 9.748, "beta": 106.36}, "sites": [["La", "4i", 0.0337, 0, 0.3004], ["La", "4i", 0.3035, 0, 0.3673], ["La", "4i", 0.3557, 0, 0.9924], ["Rh", "4i", 0.338, 0, 0.6856], ["Ir", "4i", 0.1628, 0, 0.8148]], "relaxed_in": "r²SCAN", "starting_structure": "a calculated one from the Alexandria database"}, "ground_state": {"method": "r²SCAN", "program": "our DFT code", "energy_above_hull_meV_per_atom": 21, "magnetic_order": "none"}, "run_times": {"this_property": ["Our DFT code, r²SCAN single point with Bader charges (10 atoms, 375 k-points): 10 s on 16 vCPUs (AMD EPYC)."]}}